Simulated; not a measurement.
{"formula": "Cd2SnSiAs4", "space_group": "I-42m", "property": "relaxed structure and formation energy", "method": {"name": "r²SCAN+rVV10", "program": "dft", "known_error": "On compounds with a large volume per atom in our tests, it missed measured formation enthalpies by 0.06 eV per atom and volumes by 1.7% on average. Its competing phases and elements may have used any of our builds. Put on one zero, their energies agreed within 0.13 meV per atom in nine of ten, but about one magnetic run in fifty ended in another state."}, "notes": ["A learned potential took the relaxation's first steps, and DFT finished it. No distortion of lower symmetry was looked for, except any that an order of spins or orbitals brings, so the crystal may be unstable against one.", "The values with spin–orbit coupling rest on a further run, with no atom moved. All the others leave it out.", "The hull is built from a list of measured and predicted phases of these elements, in the same method. Most of those were relaxed by a learned potential and then loosely by DFT, which in a few left the potential's cell as it was."], "caution": "Some of these results are doubtful; see the notes after them.", "structure": {"cell": {"a": 5.803, "c": 12.229}, "sites": [["Cd", "4d", 0, 0.5, 0.25], ["Sn", "2a", 0, 0, 0], ["Si", "2b", 0, 0, 0.5], ["As", "8i", 0.2289, 0.2289, 0.3814]], "relaxed_in": "r²SCAN+rVV10", "before_relaxation": {"source": "a calculated one from the Alexandria database", "space_group": "I-42m", "cell": {"a": 5.913, "c": 12.368}, "sites": [["Cd", "4d", 0, 0.5, 0.25], ["Sn", "2a", 0, 0, 0], ["Si", "2b", 0, 0, 0.5], ["As", "8i", 0.2284, 0.2284, 0.3811]]}}, "values": {"formation_energy_eV_per_atom": -0.137, "energy_above_hull_meV_per_atom": 48, "cohesive_energy_eV_per_atom": 3.03, "band_gap_eV": 0.0, "states_at_fermi_level_per_eV_per_atom": 0.015, "unenhanced_sommerfeld_coefficient_mJ_per_K2_per_mol_of_atoms": 0.03, "density_g_per_cm3": 5.41, "volume_Å3_per_atom": 25.74, "magnetic_order": "none", "formation_energy_with_spin_orbit_eV_per_atom": -0.136, "band_gap_with_spin_orbit_eV": 0.0, "states_at_fermi_level_with_spin_orbit_per_eV_per_atom": 0.007, "dimensions_of_bonding": 3, "is_polar": false, "nearest_neighbours_Å": {"Si–As": 2.37, "Cd–As": 2.61, "Sn–As": 2.66}, "neighbours": {"Cd": "4 As at 2.61 Å [CdAs₄ tetrahedron, angles 104 to 112°]", "Sn": "4 As at 2.66 Å [SnAs₄ tetrahedron, angles 107 to 114°]", "Si": "4 As at 2.37 Å [SiAs₄ tetrahedron, angles 105 to 112°]", "As": "1 Si at 2.37 Å, 2 Cd at 2.61 Å and 1 Sn at 2.66 Å"}, "lowest_mixture_of_other_formulas": [{"formula": "CdSiAs2", "space_group": "I-42d", "share_of_atoms": 0.5, "formation_energy_eV_per_atom": -0.189, "structure_is_from": "the Materials Project"}, {"formula": "CdSnAs2", "space_group": "I-42d", "share_of_atoms": 0.5, "formation_energy_eV_per_atom": -0.181, "structure_is_from": "the Materials Project"}], "energy_above_that_mixture_meV_per_atom": 48}, "notes_on_the_results": {"notes": ["The states at the Fermi level are averaged over about 0.1 eV. The mesh of k-points doesn't resolve so few, so they and the Sommerfeld coefficient are only rough.", "Through its 4 As, Cd shares corners with 4 Cd (Cd–As–Cd 104°), 4 Sn and 4 Si. Through its 4 As, Sn shares corners with 8 Cd and 4 Si. Through its 4 As, Si shares corners with 8 Cd and 4 Sn.", "The formation energy is relative to hcp Cd, grey Sn, diamond Si and grey As.", "Another structure of this formula, one from OQMD in space group I-4, lies 46 meV per atom below the crystal. That structure has a formation energy of −0.182 eV per atom and 25.8 Å³ per atom, and is listed with 8 atoms in its primitive cell. On its own mesh of k-points, that structure's gap is 0.6 eV in r²SCAN+rVV10 (a full calculation, which looks between those k-points, may find it up to 1 eV narrower, or closed).", "No moments survive from a start with parallel spins.", "Any gap is under 0.05 eV, as the valence and conduction bands touch or nearly do.", "With spin–orbit coupling it has no gap, as the valence and conduction bands overlap by at least 0.02 eV. Without it there is none, as they touch.", "Its bands, in r²SCAN+rVV10, touch or overlap only slightly, and that functional can close a real gap."]}, "run_times": {"relaxation_and_ground_state": ["The learned potential PET-MAD, first guess at the structure, which DFT may not use (8 atoms): 20 s on 4 vCPUs (AMD EPYC).", "r²SCAN+rVV10 single point, 4 runs (8 atoms): from 10 s (147 k-points, light settings) to 28 s (432 k-points) on 4 vCPUs (AMD EPYC), summing to 64 s.", "r²SCAN+rVV10 relaxation (8 atoms, 200 k-points, 5 steps): 9 s on 16 vCPUs (AMD EPYC).", "r²SCAN+rVV10 single point with band energies, 2 runs (8 atoms, 245 k-points): 11 s (bands at 105 k-points) and 24 s (bands at 336 k-points) on 16 vCPUs (AMD EPYC).", "r²SCAN+rVV10 single point with band energies, 2 runs (8 atoms, 245 k-points): 10 s (bands at 3 k-points) and 20 s (bands at 6 k-points) on 4 vCPUs (AMD EPYC).", "r²SCAN+rVV10 single point with density of states (8 atoms, 5×5×5 k-mesh, 10×10×10 k-mesh for the density of states): 12 s on 16 vCPUs (AMD EPYC).", "r²SCAN+rVV10+SOC single point with density of states (8 atoms, 5×5×5 k-mesh, 10×10×10 k-mesh for the density of states): 65 s on 16 vCPUs (AMD EPYC).", "r²SCAN+rVV10+SOC single point with band energies, 2 runs (8 atoms, 5×5×5 k-mesh): 11 s (with a search for the band edges over many further k-points) and 12 s (bands at 8 k-points) on 16 vCPUs (AMD EPYC).", "Together these used 46 vCPU-minutes."]}}